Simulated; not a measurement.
{"title": "HF adding across the Si–N back bond (to *NH) of (*N)₂(*NH)SiF, on β-Si₃N₄(0001) with 6.0 NH₂ and 6.0 NH per nm² (strained by -2%)", "sort": "addition across a back bond", "process": "chemical etching, by neutral molecules or atoms in a vacuum, with no ions, light or solvent", "equation": "(*N)₂(*NH)SiF + HF(g) → (*N)₂SiF₂···*NH₂", "notation": "A star marks an atom that is bound to the rest of the solid, a dot a dangling bond, and (g) one molecule or atom in the gas.", "surface": "β-Si₃N₄(0001) with 6.0 NH₂ and 6.0 NH per nm². The slab was compressed by 2% along both directions of its plane, and its held atoms kept their heights. On the reacting Si atom, F took the place of NH₂.", "molecules": ["HF, hydrogen fluoride"], "series": [{"series": "A molecule breaks one of a surface atom's bonds (the proton's relay: none; the surface: β-Si₃N₄(0001) with 6.0 NH₂ and 6.0 NH per nm²; the site: 1; the bond: to *NH (a back bond); the atom's end groups: F; the atom's bonds to the solid: 3; the strain, in %: -2)", "what_changes": "the etchant", "here": "HF"}, {"series": "A molecule breaks one of a surface atom's bonds (the etchant: HF; the surface: β-Si₃N₄(0001) with 6.0 NH₂ and 6.0 NH per nm²; the site: 1; the bond: to *NH (a back bond); the atom's end groups: F; the atom's bonds to the solid: 3; the strain, in %: -2)", "what_changes": "the proton's relay", "here": "none"}, {"series": "A molecule breaks one of a surface atom's bonds (the etchant: HF; the proton's relay: none; the surface: β-Si₃N₄(0001) with 6.0 NH₂ and 6.0 NH per nm²; the site: 1; the bond: to *NH (a back bond); the atom's end groups: F; the atom's bonds to the solid: 3)", "what_changes": "the strain, in %", "here": "-2"}], "method": {"slab": "The slab was cut from the bulk crystal, with five atomic planes. Its lowest layers are held at the bulk's places, and their cut bonds are capped with H. Its top was annealed with the learned potential PET-MAD-S 1.6, and r²SCAN+rVV10 then chose among several forms. For this record DFT relaxed all but the 60 held atoms of the slab's 157 (Si₄₅N₆₈H₄₃F), in a periodic cell of 12.89 by 12.89 Å at 120° (1.44 nm²) that is 25 Å high. The cell's sides and the held atoms' places were set beforehand, with our DFT code, another plane-wave PAW code.", "dft": "Plane-wave PAW DFT in VASP 6.6.1, with a cutoff of 500 eV, the Γ point alone, Gaussian smearing of 0.01 eV and a dipole correction. Each gas is one molecule in a box, at the same cutoff. The PAW datasets are VASP's F_GW_new, H_GW, N_GW_new and Si, whose projectors are applied in real space on slabs. Structures were converged on r²SCAN+rVV10's own forces, to 0.03 eV/Å unless a doubt says otherwise, by our optimiser, in which a learned potential only chooses the next point. Each energy is then a single point from a fresh start, with its total moment held at a whole number. Where a closed shell on a slab had orbitals that polarise easily, or a narrow gap, a start with opposed moments was tried too, and a triplet if that won, if the gap was narrow or, in r²SCAN+rVV10, if one atom had filled and empty levels close together. A molecule with a small gap was tried at other total moments. Other methods began from r²SCAN+rVV10's moments, and on a slab kept an open shell's total. The lowest state is given, and that search can miss a lower one. The values in HSE06-D3(BJ), rev-vdW-DF2 and RPBE are such single points on r²SCAN+rVV10's structures, and not those methods' own minima or saddles. RPBE has no dispersion term, so can put a state that dispersion binds, as it does a large adsorbed molecule, far too high. Short launches in RPBE start each run, seed its spins, and print the charges of r²SCAN+rVV10's orbitals, which they then hold still. Their energies and forces, of which VASP can warn, aren't used. HSE06's exact exchange is on VASP's coarser grid (PRECFOCK = Fast), which by an estimate puts about 1% of such cases off by 0.02 to 0.05 eV, or over 10% of a small value.", "search": "Paths were searched with the potential PET-MAD (PET-MAD-S 1.6, learned from r²SCAN without spin), with D3(BJ) added. From 1 choice of reacting atoms it relaxed 152 poses with the bonds half made, tried to climb from 2 of them to saddles, and drove the bonds from 16 other starts, and found 14 paths, repeats included. 4 of the lowest paths were then tried in DFT. The record gives one that runs downhill from the gas if there is one, and otherwise the lowest, preferring those without side reactions. Each saddle has a negative curvature in DFT, and was followed down on both sides. A lower path, or another reaction altogether, may exist. Any barrier between the gas and the path's start wasn't searched for in DFT. Beside those counts, a second search from 21 new starts, with another learned potential, offered DFT one further path. The lowest product was also sought by a second search, from new starts. Adsorbed forms were then sought again, by 113 relaxations on PET-MAD, this time also keeping those in which a proton passes to a base. Some began on the nearby NH₂ groups, which was only tried for hydrogen halides. DFT relaxed 3 of the new forms, which gave the adsorbed complex.", "clusters": "A value “on a cluster” is the slab's in HSE06-D3(BJ), plus the named method's less HSE06-D3(BJ)'s on H9F2N3Si2, which is cut from each structure around the reacting atoms, with H on its 7 cut bonds. A gas is its own cluster. Those runs are PySCF's, all-electron and scalar-relativistic (X2C), with density fitting and no counterpoise correction. The functionals are in x2c-TZVPPall with added diffuse functions, and the VV10 and rVV10 terms are evaluated on densities that were converged without them. CCSD(T) is on restricted Hartree–Fock orbitals in x2c-TZVPPall, with a frozen core, and without the empty natural orbitals that MP2 and HSE06 hardly fill. MP2 adds those orbitals and the step to x2c-QZVPPall with diffuse functions, without extrapolating. Whatever the cluster leaves out, such as most of a molecule's binding by dispersion, stays the hybrid's. As a test of the cut, the change from r²SCAN+rVV10 to HSE06-D3(BJ) in the barrier differs by 0.03 eV between cluster and slab, or 2% of that value. In six steps of deposition, ωB97M-V's values on a cluster lay a mean 0.07 eV (6%) from its values on the whole slab in our DFT code, mostly binding more, and 0.19 eV (25%) for one adsorption.", "zero_point_terms": "They are harmonic, from the vibrations of 9 atoms at and around the reacting bonds, with all the others held. DFT's are from central differences of 0.03 Å, which soften the turning of an X–H, so that a free H₂'s or HF's reads up to about 200i cm⁻¹. "}, "known_errors": ["Where 17 saddles from the same search were set against experiments, mostly for small molecules on silicon and metals, r²SCAN+rVV10's energy from the gas was off by 0.38 eV on average (70% of their mean size), and too low in 16. Against seven measured activation energies of eliminations from silanes, halodisilanes and germanes in the gas, r²SCAN+rVV10 with zero-point terms was off by 0.18 eV on average (8%), and missed our mark on the changes between like reactions (0.28 eV off, or about 100% of their mean size). On those molecules ωB97M-V (7%) and CCSD(T) (5%) met our marks. The highest step of one atom's removal didn't predict the measured activation energies of eight whole etches of Si and SiO₂, and missed our mark. Three of those, all by halogens or their atoms, had a stage for which no path to a stable product was found, and the other five were off by 0.8 eV on average (about 80%). These checks, and any counts of repeated searches, are from calculations in our DFT code, another code. The quickest 26 of 28 steps that were searched afresh in both codes had the same sort of outcome, though in one a search found only a part of the path. Their r²SCAN+rVV10 barriers and other energies differed by a mean 0.018 eV (under 2%), and by at most 0.05 eV but for two reaction energies (0.13 and 0.28 eV), whose searches probably found different products. The other 2 weren't compared.", "In a random 44 steps with a whole barrier, a harder search from another seed moved that by a mean 0.04 eV (3%), and lowered no highest saddle by over 0.05 eV, but in two it found only a barrier 0.3 or 0.5 eV (5 or 48%) higher. Of eight with a partial or stray path, it lowered one by 1.05 eV (75% of those barriers' mean). Of 11 with no barrier, it gave a saddle in one. ", "Energies are electronic ones, extrapolated to no smearing, with no zero-point, thermal or entropy terms and no spin–orbit coupling. They hold for this slab and coverage, and the slab's size wasn't varied for this case.", "A lower adsorbed form may still lie nearby. "], "doubts": ["The crystal's own narrow channels run straight through the slab, to its held back.", "Some of these results are doubtful; see the notes after them."], "reacting_bonds": {"mechanism_searched": "The reacting Si atom gains F, and its N gains H. The learned potential found no product in which those two stay apart, so they may keep a dative bond (···).", "site_and_mechanism": "directly", "bonds_to_form": ["Si85–F158", "N99–H159"], "bonds_to_break": ["F158–H159"], "bonds_free_to_break_or_stay": ["Si85–N99"]}, "outcome": "One saddle was found on the path.", "values": [{"quantity": "barrier", "definition": "The energy of the saddle less that of the adsorbed complex. The path itself starts 0.31 eV above the latter, and no barrier between those two was calculated.", "eV": {"r²SCAN+rVV10": 1.49, "CCSD(T) on a cluster": 1.69, "HSE06-D3(BJ)": 1.57, "rev-vdW-DF2": 1.47, "RPBE": 1.71, "ωB97M-V on a cluster": 1.57}, "agreement": "The slab's 3 methods with dispersion span 0.10 eV, or 7% of r²SCAN+rVV10's value.", "zero_point_term_to_add_eV": {"r²SCAN+rVV10": 0.04}}, {"quantity": "saddle's energy from the gas", "definition": "The energy of the saddle less that of the reactants apart. It's negative where the saddle lies below the gas's level.", "eV": {"r²SCAN+rVV10": 0.66, "CCSD(T) on a cluster": 0.98, "HSE06-D3(BJ)": 0.86, "rev-vdW-DF2": 0.72, "RPBE": 1.33, "ωB97M-V on a cluster": 0.84}, "agreement": "The slab's 3 methods with dispersion agree on the sign, and span 0.20 eV, or 30% of r²SCAN+rVV10's value. RPBE, without dispersion, has the same sign as r²SCAN+rVV10.", "zero_point_term_to_add_eV": {"r²SCAN+rVV10": 0.09}}, {"quantity": "reverse barrier", "definition": "The energy of the saddle less that of the path's end.", "eV": {"r²SCAN+rVV10": 0.53, "CCSD(T) on a cluster": 0.66, "HSE06-D3(BJ)": 0.56, "rev-vdW-DF2": 0.49, "RPBE": 0.58, "ωB97M-V on a cluster": 0.58}, "agreement": "The slab's 3 methods with dispersion span 0.07 eV, or 13% of r²SCAN+rVV10's value.", "zero_point_term_to_add_eV": {"r²SCAN+rVV10": -0.05}}, {"quantity": "adsorption energy", "definition": "The energy of the adsorbed complex less that of the reactants apart. It's negative where the gas binds, before it reacts. Only places near the reacting sites were searched.", "eV": {"r²SCAN+rVV10": -0.83, "CCSD(T) on a cluster": -0.71, "HSE06-D3(BJ)": -0.71, "rev-vdW-DF2": -0.75, "RPBE": -0.38, "ωB97M-V on a cluster": -0.73}, "agreement": "The slab's 3 methods with dispersion agree on the sign, and span 0.12 eV, or 14% of r²SCAN+rVV10's value. RPBE, without dispersion, has the same sign as r²SCAN+rVV10.", "zero_point_term_to_add_eV": {"r²SCAN+rVV10": 0.05}}, {"quantity": "reaction energy", "definition": "The energy of the path's end less that of the reactants apart. It's negative where the step releases energy. The product is the minimum in which this path ends, and may not be the lowest.", "eV": {"r²SCAN+rVV10": 0.14, "CCSD(T) on a cluster": 0.32, "HSE06-D3(BJ)": 0.29, "rev-vdW-DF2": 0.22, "RPBE": 0.75, "ωB97M-V on a cluster": 0.26}, "agreement": "The slab's 3 methods with dispersion agree on the sign, and span 0.15 eV, or 107% of r²SCAN+rVV10's value. RPBE, without dispersion, has the same sign as r²SCAN+rVV10.", "zero_point_term_to_add_eV": {"r²SCAN+rVV10": 0.14}}], "rate_constants": {"about": "log₁₀ of rates in s⁻¹ over one saddle at one site, by harmonic transition-state theory. Each takes its method's energies, and r²SCAN+rVV10's quantum vibrations of the atoms that the zero-point terms cover, with those under 50 cm⁻¹ raised to that. The spread is that of the methods with dispersion. It isn't the whole error, since tunnelling, other paths, anharmonic motion and the other atoms' entropy are left out. None is given where a barrier is too low for the theory, or from a molecule that the method binds by under 3kT. They haven't been checked against measurements, and aren't rates of growth or etching.", "tables": [{"of": "From the gas over the saddle. It's for a free site and an ideal gas at 1 Torr, and holds while adsorbed molecules mostly desorb again. None is given where they would mostly fill the site.", "rates": [{"celsius": 250, "log10_per_second": {"r²SCAN+rVV10": -4.7, "CCSD(T) on a cluster": -7.7, "HSE06-D3(BJ)": -6.5, "rev-vdW-DF2": -5.2, "RPBE": -11.1, "ωB97M-V on a cluster": -6.4}, "spread_in_decades": 3.0}, {"celsius": 600, "log10_per_second": {"r²SCAN+rVV10": -1.9, "CCSD(T) on a cluster": -3.7, "HSE06-D3(BJ)": -3.0, "rev-vdW-DF2": -2.2, "RPBE": -5.7, "ωB97M-V on a cluster": -2.9}, "spread_in_decades": 1.8}]}, {"of": "From the adsorbed complex over the saddle. The molecule can desorb instead, so this doesn't rank gases by how readily they react.", "rates": [{"celsius": 25, "log10_per_second": {"r²SCAN+rVV10": -13.5, "CCSD(T) on a cluster": -16.7, "HSE06-D3(BJ)": -14.8, "rev-vdW-DF2": -13.1, "RPBE": -17.1, "ωB97M-V on a cluster": -14.8}, "spread_in_decades": 3.6}, {"celsius": 250, "log10_per_second": {"r²SCAN+rVV10": -2.3, "CCSD(T) on a cluster": -4.1, "HSE06-D3(BJ)": -3.0, "rev-vdW-DF2": -2.0, "RPBE": -4.3, "ωB97M-V on a cluster": -3.0}, "spread_in_decades": 2.1}, {"celsius": 600, "log10_per_second": {"r²SCAN+rVV10": 3.7, "CCSD(T) on a cluster": 2.6, "HSE06-D3(BJ)": 3.3, "rev-vdW-DF2": 3.8, "RPBE": 2.4, "ωB97M-V on a cluster": 3.2}, "spread_in_decades": 1.2}]}, {"of": "Backwards from the path's end over the saddle.", "rates": [{"celsius": 25, "log10_per_second": {"r²SCAN+rVV10": 4.7, "CCSD(T) on a cluster": 2.5, "HSE06-D3(BJ)": 4.1, "rev-vdW-DF2": 5.3, "RPBE": 3.9, "ωB97M-V on a cluster": 3.7}, "spread_in_decades": 2.8}, {"celsius": 250, "log10_per_second": {"r²SCAN+rVV10": 8.4, "CCSD(T) on a cluster": 7.2, "HSE06-D3(BJ)": 8.1, "rev-vdW-DF2": 8.8, "RPBE": 7.9, "ωB97M-V on a cluster": 7.9}, "spread_in_decades": 1.6}, {"celsius": 600, "log10_per_second": {"r²SCAN+rVV10": 10.4, "CCSD(T) on a cluster": 9.6, "HSE06-D3(BJ)": 10.2, "rev-vdW-DF2": 10.6, "RPBE": 10.1, "ωB97M-V on a cluster": 10.1}, "spread_in_decades": 1.0}]}]}, "notes": ["A separate search over sites and conformers found no product of this equation alone that lies more than 0.05 eV below this path's."], "states": {"about": "All of these are r²SCAN+rVV10's, unless a key names another method. An atom's number is its place in the cell, and a bonded neighbour is any atom within about 1.3 times the sum of the covalent radii, which at a saddle can be a mere contact. Energies count from the surface before the step, with any arriving gas far away. An imaginary wavenumber is from DFT's curvature along a direction that the optimiser's model gave, so its size is roughly a lower limit. Stiff vibrations are the harmonic ones above 1300 cm⁻¹, of the atoms around the reacting bonds alone. A slab's gap and edges are those of the whole thin slab at its k-points, surface states and underside included, so they aren't the material's own. Where a molecule has no bound empty level, its LUMO is a state of its box. The dipole is the whole cell's, and is positive where its positive end is on top. Bader's charges are from VASP's smooth valence density, in basins that critic2 found, and in tests lay up to 0.23 e from those of our DFT code (about 6% of Si's, and 10% of H's). ", "in_order": [{"state": "the surface before the step", "is": "a minimum", "lengths_Å": {"Si85–N99": 1.69}, "stiff_vibrations_per_cm": [3388], "bonded_neighbours_Å": {"Si85": "F157 1.61, N99 1.69, N94 1.70, N79 1.71", "N99": "H132 1.02, Si85 1.69, Si72 1.71"}, "bader_charges_e": {"Si85": 3.15, "N99": -2.03}, "gap_eV": {"r²SCAN+rVV10": 3.79, "HSE06-D3(BJ)": 4.23}, "band_edges_from_the_vacuum_eV": {"r²SCAN+rVV10": {"highest_filled": -4.36, "lowest_empty": -0.57}, "HSE06-D3(BJ)": {"highest_filled": -4.98, "lowest_empty": -0.75}}, "dipole_e_Å": 0.58, "angles_deg": {"Si85–N99–Si72": 125}}, {"state": "the arriving gas", "is": "a molecule of HF", "lengths_Å": {"F158–H159": 0.92}, "stiff_vibrations_per_cm": [4055], "bonded_neighbours_Å": {"F158": "H159 0.92", "H159": "F158 0.92"}, "bader_charges_e": {"F158": -0.77, "H159": 0.77}, "homo_lumo_gap_eV": {"r²SCAN+rVV10": 9.72, "HSE06-D3(BJ)": 10.73}}, {"state": "the adsorbed complex", "is": "a minimum off the path, the lowest that was found with the gas whole, which may lie at another site", "energy_eV": -0.83, "lengths_Å": {"F158–H159": 1.06, "H159–N141": 1.4, "F158–H130": 2.06}, "stiff_vibrations_per_cm": [1312, 1758, 3405], "bonded_neighbours_Å": {"H130": "N97 1.02", "N141": "H142 1.02, H147 1.02, Si90 1.79", "F158": "H159 1.06", "H159": "F158 1.06"}, "bader_charges_e": {"H130": 0.46, "N141": -1.57, "F158": -0.81, "H159": 0.68, "sum over the atoms from the gas": -0.13}, "gap_eV": {"r²SCAN+rVV10": 3.96, "HSE06-D3(BJ)": 4.43}, "dipole_e_Å": 0.33}, {"state": "the path's start", "is": "a minimum", "energy_eV": -0.52, "lengths_Å": {"Si85–F158": 3.7, "N99–H159": 3.13, "F158–H159": 0.94, "Si85–N99": 1.68}, "stiff_vibrations_per_cm": [3405, 3629], "bonded_neighbours_Å": {"Si85": "F157 1.64, N99 1.68, N94 1.69, N79 1.70", "N99": "H132 1.02, Si85 1.68, Si72 1.72", "F158": "H159 0.94", "H159": "F158 0.94"}, "bader_charges_e": {"Si85": 3.15, "N99": -2.02, "F158": -0.81, "H159": 0.78, "sum over the atoms from the gas": -0.03}, "gap_eV": {"r²SCAN+rVV10": 3.94, "HSE06-D3(BJ)": 4.43}, "dipole_e_Å": 0.34}, {"state": "the saddle", "is": "a saddle", "energy_eV": 0.66, "lengths_Å": {"Si85–F158": 2.28, "N99–H159": 1.04, "F158–H159": 1.56, "Si85–N99": 1.81}, "angles_deg": {"H159–F158–Si85": 66, "N99–Si85–F158": 70, "F158–H159–N99": 129, "Si85–N99–H159": 96}, "imaginary_wavenumber_per_cm": 258, "stiff_vibrations_per_cm": [1556, 3066, 3070], "bonded_neighbours_Å": {"Si85": "F157 1.62, F158 2.28, N94 1.71, N79 1.71, N99 1.81", "N99": "H132 1.04, H159 1.04, Si72 1.79, Si85 1.81", "F158": "Si85 2.28", "H159": "N99 1.04"}, "bader_charges_e": {"Si85": 3.14, "N99": -1.89, "F158": -0.83, "H159": 0.56, "sum over the atoms from the gas": -0.26}, "gap_eV": {"r²SCAN+rVV10": 4.02, "HSE06-D3(BJ)": 4.53}, "dipole_e_Å": 0.3}, {"state": "the path's end", "is": "a minimum", "energy_eV": 0.14, "lengths_Å": {"Si85–F158": 1.7, "N99–H159": 1.05, "F158–H159": 2.08, "Si85–N99": 1.87}, "stiff_vibrations_per_cm": [1308, 1630, 2958, 3098], "bonded_neighbours_Å": {"Si85": "F157 1.68, F158 1.70, N94 1.72, N79 1.81, N99 1.87", "N99": "H132 1.04, H159 1.05, Si72 1.75, Si85 1.87", "F158": "Si85 1.70", "H159": "N99 1.05"}, "bader_charges_e": {"Si85": 3.19, "N99": -1.85, "F158": -0.87, "H159": 0.52, "sum over the atoms from the gas": -0.35}, "gap_eV": {"r²SCAN+rVV10": 3.83, "HSE06-D3(BJ)": 4.35}, "dipole_e_Å": 0.43}]}, "structures": {"about": "Positions in Å of the reacting groups and the atoms that hold them, with the vacuum along +z. The minima and saddles are r²SCAN+rVV10's. The slab is periodic in its plane, so two bonded atoms may be printed a cell apart.", "the path's start": "Si72 -1.13 2.35 11.59; N79 1.93 1.37 11.56; Si85 1.52 2.19 12.99; N94 2.15 3.74 13.24; N99 -0.16 2.31 13.00; H132 -0.53 2.96 13.70; F157 2.03 1.36 14.31; F158 0.40 0.34 16.00; H159 1.03 0.60 15.35", "the saddle": "Si72 -1.17 2.39 11.54; N79 1.88 1.32 11.62; Si85 1.56 2.09 13.12; N94 2.12 3.71 13.21; N99 -0.20 2.46 13.04; H132 -0.44 3.31 13.59; F157 2.47 1.47 14.32; F158 0.37 0.48 14.18; H159 -0.50 1.65 13.63", "the path's end": "Si72 -1.16 2.38 11.50; N79 1.86 1.36 11.66; Si85 1.59 2.05 13.31; N94 2.17 3.67 13.27; N99 -0.21 2.41 12.97; H132 -0.40 3.29 13.48; F157 2.87 1.19 13.99; F158 0.92 1.76 14.85; H159 -0.74 1.77 13.60"}, "notes_on_the_results": {"doubts": ["Another proposed path, which might be lower, came to nothing in DFT. It reacted in another way first."]}, "run_times": ["search for the lowest product with the learned potential PET-MAD and D3(BJ), 2 runs (159 atoms): 551 to 670 s each on 16 vCPUs (AMD EPYC, Intel Xeon).", "search for the step's paths with the learned potential PET-MAD and D3(BJ) (159 atoms): 5,844 s on 16 vCPUs (AMD EPYC).", "starts for a second search with the learned potential PET-MAD and D3(BJ) (159 atoms): 579 s on 8 vCPUs (AMD EPYC).", "searches for saddles and their ends with a learned potential, and not DFT (159 atoms): 116 s on one shared H100.", "single points on a second search's paths with the learned potential PET-MAD and D3(BJ) (159 atoms): 73 s on 4 vCPUs (AMD EPYC).", "first guesses at the step's saddles with the learned potential PET-MAD and D3(BJ) (159 atoms): 626 s on 16 vCPUs (AMD EPYC).", "relaxations with a learned potential, and not DFT (159 atoms): 34 s on one shared H100.", "checks of the proposed structures with the learned potential PET-MAD and D3(BJ) (159 atoms): 26 s on 8 vCPUs (AMD EPYC).", "search for adsorbed complexes with the learned potential PET-MAD and D3(BJ) (159 atoms): 1,166 s on 16 vCPUs (Intel Xeon).", "single points of a molecule or a capped cluster in HSE06-D3(BJ), ωB97M-V, r²SCAN+rVV10, in a triple-zeta basis, in PySCF, 6 runs (2 to 16 atoms): 10 to 98 s each on 8 vCPUs (AMD EPYC, Intel Xeon).", "CCSD(T) of a molecule or a capped cluster in a triple-zeta basis, with MP2 in a quadruple-zeta one, in PySCF, 2 runs (2 to 14 atoms): 10 to 117 s each on 8 vCPUs (AMD EPYC).", "CCSD(T) of a molecule or a capped cluster in a triple-zeta basis, with MP2 in a quadruple-zeta one, in PySCF, 4 runs (16 atoms): 191 to 312 s each on 16 vCPUs (AMD EPYC, Intel Xeon)."]}